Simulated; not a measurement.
{"formula": "La", "space_group": "P6_3/mmc", "property": "formation and cohesive energy", "units": {"cohesive energy": "eV per atom"}, "notes": ["The measured volume is a single paper's, mostly at room temperature, and other papers' can differ from it by 1 or 2%.", "These energies are for 0 K, without zero-point motion, and without spin–orbit coupling unless their method names it.", "The starting structure is a measured one from the Crystallography Open Database, with 4 atoms in the primitive cell.", "A method without structure_from relaxed the crystal itself. Its time sums all of its runs on this crystal, with any search of magnetic orders. A method with structure_from starts from that ground state, whose runs its time leaves out, and so does one with relaxed_again_from, which then relaxes the crystal by its own method. Runs on elements and free atoms, which many crystals share, are mostly left out too. Machines differ, so like runs' times can differ severalfold. K-points are counted before symmetry."], "calculated": {"meta-GGAs": [{"method": "r²SCAN", "program": "our DFT code", "values": {"cohesive energy": 3.93}, "volume_above_measured_percent": -0.4, "magnetic_order": "none", "vCPU_hours": 0.11, "longest_run": "Our DFT code, r²SCAN single point (4 atoms, 243 k-points, spin-polarised, light settings): 23 s on 4 vCPUs (Intel Xeon)"}, {"method": "r²SCAN", "program": "VASP 6.6.1", "values": {"cohesive energy": 3.93}, "volume_above_measured_percent": -0.1, "magnetic_order": "none"}, {"method": "r²SCAN+rVV10", "program": "our DFT code", "values": {"cohesive energy": 4.23}, "volume_above_measured_percent": -3.8, "magnetic_order": "none", "vCPU_hours": 0.34, "longest_run": "Our DFT code, r²SCAN+rVV10 relaxation (4 atoms, 400 k-points, 7 steps): 33 s on 4 vCPUs (AMD EPYC)"}]}, "without_a_value": [{"methods": ["OFR2 in VASP"], "why": "Our set-up doesn't run it."}]}